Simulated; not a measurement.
{"series": "recombinative desorption, as the site changes (reaction: H* + Br* → HBr(g); crystal: Ge; face: (001)-2×1; cover of the other sites: none; site's atoms: Ge and Sn)", "what_changes": "the site", "about": "These values are gathered from the members' own records, and the series may have further members that aren't given here. A pair of members is compared in the methods that have both. The methods disagree on it if two put it in opposite orders, each by more than any stated margin, and it's otherwise too close to tell if one is within that margin. Signs are counted likewise. A percentage is null where the mean size is within the margin. Agreement between methods doesn't show that they're right.", "quantities": [{"quantity": "the largest rise on the whole way from the reactants to the products, any desorption included, in eV", "methods_and_checks": ["Plane-wave PAW DFT on slabs in the DFT code, with no zero-point terms. A learned potential proposed the structures, r²SCAN+rVV10 converged them, and any other method is a single point on those. This sort of step missed our check against measurements. Against 6 measured barriers to the desorption of H₂ from Si, Ge and diamond, and of HCl and HBr from Ge, with zero-point terms added and the lowest of our mechanisms for each, r²SCAN+rVV10 was off by 0.33 eV on average (15% of their mean size), and too high in 4. On the same structures the error was 0.34 eV (15%) in HSE06-D3(BJ), 0.43 eV (19%) in rev-vdW-DF2, 0.49 eV (21%) in RPBE. Of 8 differences over 0.3 eV between those cases, r²SCAN+rVV10 had the right sign in 8, and was off by 0.63 eV (39%) on average. Most of the references rest on desorption peaks with an assumed prefactor, and are uncertain by about 15%. The largest misses, on diamond, are each for one mechanism. RPBE has no dispersion term, so can put a state that dispersion binds, as it does a large adsorbed molecule, far too high. The methods' agreement is therefore also counted without it."], "members": [{"member": "at neighbouring atoms of two dimers in one row (Ge–H and Sn–Br)", "note": "No saddle was found.", "r²SCAN+rVV10": 1.87, "HSE06-D3(BJ)": 1.84, "rev-vdW-DF2": 1.51, "RPBE": 1.2}, {"member": "at the two atoms of one dimer (Ge–H and Sn–Br)", "note": "Its own record lists a doubt.", "r²SCAN+rVV10": 2.0, "HSE06-D3(BJ)": 1.98, "rev-vdW-DF2": 1.64, "RPBE": 1.62}], "agreement": {"margin": 0.03, "all methods but RPBE": {"on_each_member's_sign": {"agree": 2, "disagree": 0}, "on_each_pair's_order": {"agree": 1, "disagree": 0}}, "all methods": {"on_each_member's_sign": {"agree": 2, "disagree": 0}, "on_each_pair's_order": {"agree": 1, "disagree": 0}}, "HSE06-D3(BJ) against r²SCAN+rVV10": {"on_each_member's_sign": {"agree": 2, "disagree": 0}, "on_each_pair's_order": {"agree": 1, "disagree": 0}, "mean_difference": -0.025, "mean_absolute_difference_as_percent_of_the_mean_size": 1.3, "mean_absolute_difference_in_changes_between_members_as_percent_of_their_mean_size": 7.7}, "rev-vdW-DF2 against r²SCAN+rVV10": {"on_each_member's_sign": {"agree": 2, "disagree": 0}, "on_each_pair's_order": {"agree": 1, "disagree": 0}, "mean_difference": -0.36, "mean_absolute_difference_as_percent_of_the_mean_size": 18.6, "mean_absolute_difference_in_changes_between_members_as_percent_of_their_mean_size": 0.0}, "RPBE against r²SCAN+rVV10": {"on_each_member's_sign": {"agree": 2, "disagree": 0}, "on_each_pair's_order": {"agree": 1, "disagree": 0}, "mean_difference": -0.525, "mean_absolute_difference_as_percent_of_the_mean_size": 27.1, "mean_absolute_difference_in_changes_between_members_as_percent_of_their_mean_size": 223.1}}}, {"quantity": "the reaction energy, in eV", "methods_and_checks": ["Plane-wave PAW DFT on slabs in the DFT code, with no zero-point terms. A learned potential proposed the structures, r²SCAN+rVV10 converged them, and any other method is a single point on those. This sort of step missed our check against measurements. Against 6 measured barriers to the desorption of H₂ from Si, Ge and diamond, and of HCl and HBr from Ge, with zero-point terms added and the lowest of our mechanisms for each, r²SCAN+rVV10 was off by 0.33 eV on average (15% of their mean size), and too high in 4. On the same structures the error was 0.34 eV (15%) in HSE06-D3(BJ), 0.43 eV (19%) in rev-vdW-DF2, 0.49 eV (21%) in RPBE. Of 8 differences over 0.3 eV between those cases, r²SCAN+rVV10 had the right sign in 8, and was off by 0.63 eV (39%) on average. Most of the references rest on desorption peaks with an assumed prefactor, and are uncertain by about 15%. The largest misses, on diamond, are each for one mechanism. RPBE has no dispersion term, so can put a state that dispersion binds, as it does a large adsorbed molecule, far too high. The methods' agreement is therefore also counted without it."], "members": [{"member": "at neighbouring atoms of two dimers in one row (Ge–H and Sn–Br)", "r²SCAN+rVV10": 1.87, "HSE06-D3(BJ)": 1.84, "rev-vdW-DF2": 1.51, "RPBE": 1.2}, {"member": "at the two atoms of one dimer (Ge–H and Sn–Br)", "note": "Its own record lists a doubt.", "r²SCAN+rVV10": 2.0, "HSE06-D3(BJ)": 1.98, "rev-vdW-DF2": 1.6, "RPBE": 1.33}], "agreement": {"margin": 0.03, "all methods but RPBE": {"on_each_member's_sign": {"agree": 2, "disagree": 0}, "on_each_pair's_order": {"agree": 1, "disagree": 0}}, "all methods": {"on_each_member's_sign": {"agree": 2, "disagree": 0}, "on_each_pair's_order": {"agree": 1, "disagree": 0}}, "HSE06-D3(BJ) against r²SCAN+rVV10": {"on_each_member's_sign": {"agree": 2, "disagree": 0}, "on_each_pair's_order": {"agree": 1, "disagree": 0}, "mean_difference": -0.025, "mean_absolute_difference_as_percent_of_the_mean_size": 1.3, "mean_absolute_difference_in_changes_between_members_as_percent_of_their_mean_size": 7.7}, "rev-vdW-DF2 against r²SCAN+rVV10": {"on_each_member's_sign": {"agree": 2, "disagree": 0}, "on_each_pair's_order": {"agree": 1, "disagree": 0}, "mean_difference": -0.38, "mean_absolute_difference_as_percent_of_the_mean_size": 19.6, "mean_absolute_difference_in_changes_between_members_as_percent_of_their_mean_size": 30.8}, "RPBE against r²SCAN+rVV10": {"on_each_member's_sign": {"agree": 2, "disagree": 0}, "on_each_pair's_order": {"agree": 1, "disagree": 0}, "mean_difference": -0.67, "mean_absolute_difference_as_percent_of_the_mean_size": 34.6, "mean_absolute_difference_in_changes_between_members_as_percent_of_their_mean_size": 0.0}}}]}